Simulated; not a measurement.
{"formula": "ZnIn2SnP4", "space_group": "I-42m", "property": "point defect", "of": {"defect": "Li on Zn's site"}, "method": {"name": "HSE06 supercell at one k-point, with the atoms held where r²SCAN left them after a search in PBEsol, and corrected for its size", "program": "VASP 6.6.1, with our DFT code for the band gap and the permittivities, and pydefect 0.10.1 for the correction", "known_error": "Only two deep acceptors' levels were checked, which were 0.06 and 0.13 eV deeper than measured."}, "notes": ["Only the nearest neighbours are listed, so longer bonds may be left out.", "A shallow level's depth isn't the hybrid's own, since the model takes its mass and permittivity from the study in r²SCAN."], "structure": {"cell": {"a": 5.775, "c": 11.587}, "sites": [["Zn", "2a", 0, 0, 0], ["In", "4d", 0, 0.5, 0.25], ["Sn", "2b", 0, 0, 0.5], ["P", "8i", 0.2401, 0.2401, 0.1189]], "relaxed_in": "r²SCAN", "starting_structure": "a calculated one, made by putting other elements into a structure from the Materials Project or the Crystallography Open Database and relaxing it with the learned potential PET-OMat"}, "values": {"host_band_gap_eV": 1.46, "stable_charges": [0, -1], "transition_levels": [{"charges": "0/-1", "above_valence_band_eV": 0.03, "below_conduction_band_eV": 1.42, "kind": "shallow acceptor"}]}, "ground_state": {"method": "r²SCAN", "program": "our DFT code", "energy_above_hull_meV_per_atom": 8, "magnetic_order": "none"}, "notes_on_the_results": {"notes": ["Charges from +3 to −1 were calculated, in a supercell of 48 atoms whose images lie 10.8 Å apart. There, at one mean-value k-point, away from Γ, VASP relaxed 18 defect structures with PBEsol, and then, with r²SCAN, the best at each charge that the defect held. A relaxation stops, often at its first step in the second functional, once it is predicted to gain under 4 meV more in the first or 8 meV in the second, and that gain is counted. One that runs out of steps may have up to 50 meV left. The size correction (after Kumagai and Oba) uses a static permittivity of 12.8.", "VASP then ran HSE06 on two of the defect's structures and on the perfect cell, with the atoms held. Those are the states that were stable in r²SCAN or might become so, and the hybrid hasn't tested any other charge. The valence-band top is the perfect cell's highest level, moved by r²SCAN's step from its k-point to the true top, and the gap of 1.5 eV is HSE06's by our DFT code. These values leave out spin–orbit coupling, which narrows the ground state's gap by 0.03 eV.", "As the Fermi level rises through the gap, the defect's charge goes from 0 to −1. (0/−1) is shallow: no deeper state of its hole was found, and a hydrogen-like model with a calculated band mass of 0.41 free-electron masses binds it by roughly 0.034 eV. No positive state was found to be stable in the gap.", "Counting from the valence-band top, the study from r²SCAN's energies, in the same gap, has (0/−1) shallow, about 0.034 eV from the valence-band top by a hydrogen-like model.", "At a charge of −1, it has 4 P at 2.42 Å, where Zn had 4 P at 2.40 Å.", "The remaining notes are on the crystal's structure and ground state.", "At its size, the gap in r²SCAN is typically 20 to 40% too narrow, by our tests, and can be under half the real one."]}, "run_times": {"this_property": ["Our DFT code, r²SCAN single point (8 atoms, 75 k-points): 7 s on 4 vCPUs (AMD EPYC).", "Our DFT code, HSE06 single point with band energies (8 atoms, 75 k-points, bands at 3 k-points): 55 s on 16 vCPUs (AMD EPYC).", "Our DFT code, r²SCAN single point with band energies (8 atoms, 5×5×5 k-mesh, bands at 4 k-points): 8 s on 4 vCPUs (AMD EPYC).", "Our DFT code, r²SCAN DFPT Γ-point phonons, permittivity and Born charges with their ground state (8 atoms, 147 k-points, 8×8×8 k-mesh for the density and further k-points of its own for the field's response): 92 s on 16 vCPUs (AMD EPYC).", "pydefect, finite-size charge corrections, 20 runs: 2 to 3 s each on 4 vCPUs (AMD EPYC), summing to 53 s.", "Its runs, timed or not, include those on the perfect crystal, and the semilocal search for the defect's structures."]}}